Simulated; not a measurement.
{"formula": "CuV2(NH3)2O6", "space_group": "P2/c", "property": "magnetic ordering temperature, exchange couplings and magnons", "method": {"name": "r²SCAN+U (U = 3 eV on Cu and 1 eV on V) fit to collinear orders' energies, with a classical Monte Carlo", "program": "The DFT code and UppASD 6.0.2", "known_error": "Our tests had too few crystals with such spins to give its error."}, "notes": ["These values belong to the calculated collinear order, which may well not be the real one, and another order would have others.", "The couplings are from the energies of collinear orders, with the relaxed crystal held. 15 runs were made, in cells of up to 68 atoms. The k-meshes have 12 to 24 points.", "Without a U, this fit gave KCuF₃ five times its measured temperature, so with spins on Cu its temperatures may be far too high.", "The model leaves out anisotropy, which can hold a collinear order against a small gain.", "The Curie–Weiss temperature is much rougher than an ordering temperature, and can have the wrong sign where couplings compete.", "A coupling's neighbours are the number of such pairs that an atom of its first site has, on average.", "With the same couplings, quantum spins S would have mean-field and Curie–Weiss temperatures (S + 1)/S times as large as these classical ones.", "With a U the couplings and magnons may still be too strong. Classical spins order too low, which can hide that in the temperature.", "The remaining notes are on the crystal's structure and ground state.", "In our tests on ten oxides and oxychlorides of divalent Cu, the gap in r²SCAN with a U missed measured ones by 0.4 eV on average, and was from 1.0 too narrow to 0.4 too wide.", "r²SCAN+U can choose the wrong magnetic order, or give one to a crystal that really has none."], "caution": "Some of these results are doubtful; see the notes after them.", "values": {"neel_temperature_K": null, "mean_field_temperature_K": null, "curie_weiss_temperature_K": -1.9, "model_keeps_the_order": false, "magnon_bandwidth_meV": null, "mean_spins_with_what_they_induce_μB": {"Cu": 1.0}, "chief_couplings": [{"pair": "Cu–Cu", "distance_Å": 5.53, "neighbours": 2, "spins": "opposed", "J_meV": -0.15}, {"pair": "Cu–Cu", "distance_Å": 5.61, "neighbours": 4, "spins": "parallel", "J_meV": -0.02}, {"pair": "Cu–Cu", "distance_Å": 7.79, "neighbours": 2, "spins": "opposed", "J_meV": -0.06}, {"pair": "Cu–Cu", "distance_Å": 7.87, "neighbours": 4, "spins": "opposed", "J_meV": 0.0}, {"pair": "Cu–Cu", "distance_Å": 7.93, "neighbours": 2, "spins": "parallel", "J_meV": 0.01}]}, "structure": {"cell": {"a": 5.612, "b": 5.603, "c": 11.051, "beta": 91.26}, "sites": [["Cu", "2a", 0, 0, 0], ["V", "4g", 0.235, 0.4539, 0.1595], ["O", "2e", 0, 0.5646, 0.25], ["O", "2f", 0.5, 0.4883, 0.25], ["O", "4g", 0.1913, 0.1638, 0.1267], ["O", "4g", 0.2485, 0.3857, 0.5378], ["N", "4g", 0.2598, 0.0596, 0.8851], ["H", "4g", 0.2122, 0.0233, 0.7975], ["H", "4g", 0.3158, 0.232, 0.8894], ["H", "4g", 0.4025, 0.0455, 0.4062]], "relaxed_in": "r²SCAN+U (U = 3 eV on Cu and 1 eV on V)", "starting_structure": "a calculated one from the Open Quantum Materials Database"}, "ground_state": {"method": "r²SCAN+U", "program": "dft", "energy_above_hull_meV_per_atom": 67, "magnetic_order": "antiferromagnetic", "kind_of_order_is_decided_in_this_method": false}, "notes_on_the_results": {"notes": ["They are fitted to E = −Σ J e·e over pairs of unit vectors, so a positive J favours parallel spins. There are 6 couplings, out to 7.9 Å, which take in those of longer bonds. The fit has no separate term for one bond within that reach, at 7.93 Å, so its coupling is either missing or taken in by others. The fit misses the energies by 0.00 meV per spin, where those energies span 0.43 meV per spin.", "All of one atom's couplings add up to: Cu +0.36 meV. In such a sum each counts as positive where it favours this order. In the model, parallel spins lie 0.42 meV per spin above this order, with the structure held.", "Cooled in UppASD, the model ends in another collinear order, 0.01 meV per spin below this order. That gain is 5.1% of the cooled state's energy. In that state the Cu–Cu pairs at 5.61 Å that are parallel in this order have a mean cosine of 0.00, and the Cu–Cu pairs at 7.93 Å that are parallel in this order have a mean cosine of −1.00.", "In a classical Monte Carlo (UppASD) the cooled state orders at 0.70 K, against 1.5 K in mean field. Since that state isn't the collinear order that was calculated, neither of its temperatures is given as a value.", "The remaining notes are on the crystal's structure and ground state.", "The crystal's relaxation began in space group Pc with 34 atoms in the primitive cell, and ended within 0.03 Å of the higher symmetry of space group P2/c.", "The lowest calculated mixture of competing phases rests on the fitted energy of Cu, with which that metal's compounds are usually off by 0.1 eV for each of its atoms, and seldom by over 0.3. Alloys and other metal-rich compounds of Cu are left out in r²SCAN+U, and one of them might lower the mixture.", "The magnetic order is undecided, since the lowest states are too close to rank with confidence.", "The gap depends on the order: in r²SCAN+U and on the same k-points, another state, with a net moment of 1.0 μB per formula unit, has a gap that is 0.11 eV narrower."]}, "run_times": {"this_property": ["r²SCAN+U single point, 15 runs (spin-polarised): from 12 s (34 atoms, 24 k-points) to 78 s (68 atoms, 12 k-points) on 16 vCPUs, summing to 7.7 min.", "UppASD, classical Heisenberg Monte Carlo temperature scan with the model's ground state (2 spins and 14 couplings per cell, supercells of some thousands of spins): 30 s on 16 vCPUs (AMD EPYC).", "Together these used 2.2 vCPU-hours."]}}